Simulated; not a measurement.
{"formula": "Mg3CoBr8", "space_group": "R-3m", "property": "Bader charges", "method": {"name": "r²SCAN+U+rVV10 (U = 2.3 eV on Co), with Bader's analysis of the density", "program": "our DFT code", "known_error": "In our tests on over 100 crystals, our DFT code's and VASP's mean charges of an element differed by 0.01 e in the median, and by about 0.3 e at most, in perchlorates, where our DFT code's match a calculation with all the electrons."}, "notes": ["Sites are numbered by element in the order of the structure's list, and are given only where an element's atoms differ by 0.05 e or more.", "A Bader charge is not an oxidation state: in a salt it's usually smaller, and in an alloy it also counts how the atoms share the space.", "Our own script averages the atoms' charges, and gives any maximum of the density on a bond between two like atoms of a non-metal or metalloid to those atoms.", "The remaining notes are on the crystal's structure and ground state.", "In our tests on five chlorides and bromides, the gap in r²SCAN with a U was up to 1.5 eV too narrow.", "r²SCAN+U+rVV10 can choose the wrong magnetic order, or give one to a crystal that really has none."], "structure": {"cell": {"a": 7.612, "c": 18.736}, "sites": [["Mg", "9d", 0.5, 0, 0.5], ["Co", "3b", 0, 0, 0.5], ["Br", "6c", 0, 0, 0.2468], ["Br", "18h", 0.1641, 0.8359, 0.5789]], "relaxed_in": "r²SCAN+U+rVV10 (U = 2.3 eV on Co)", "starting_structure": "a calculated one from the Alexandria database"}, "values": {"mean_charges_e": {"Mg": 1.71, "Co": 1.14, "Br": -0.78}, "charges_of_unlike_sites_e": {"Br1": -0.85, "Br2": -0.76}, "mean_basin_volumes_Å3": {"Mg": 5.8, "Co": 11.6, "Br": 35.4}}, "ground_state": {"method": "r²SCAN+U+rVV10", "program": "our DFT code", "energy_above_hull_meV_per_atom": 3, "magnetic_order": "antiferromagnetic"}, "notes_on_the_results": {"notes": ["The remaining notes are on the crystal's structure and ground state.", "The crystal's relaxation began in space group C2/m with 12 atoms in the primitive cell, and ended within 0.03 Å of the higher symmetry of space group R-3m."]}, "run_times": {"this_property": ["Our DFT code, r²SCAN+U+rVV10 single point with Bader charges (24 atoms, 64 k-points, spin-polarised): 80 s on 16 vCPUs (Intel Xeon)."]}}